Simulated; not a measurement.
{"formula": "MnNi6Zn5", "space_group": "Cmmm", "property": "orbital make-up of the electronic states", "method": {"name": "r²SCAN, with Löwdin's projections of the states", "program": "our DFT code", "known_error": "In our tests on 61 crystals, our DFT code and VASP agreed within 0.05 eV on a centre and 1 point on a share nine times in ten, but another choice of orbitals often changes a share by 10 to 60% of itself, and typically moves a centre by 0.1 eV, or by 0.3 for an early metal's d and 0.7 for a metal's p."}, "notes": ["Our DFT code projects the states on free atoms' orbitals, made orthogonal by Löwdin's method, and our own script averages over energy, so counts and shares are approximate.", "A shell's centre is the mean energy of the middle 80% of its filled states, over all its element's atoms, and its marks are the means around their 10% and 90% points. Its count includes its share of the bonds, so a formally empty shell has one too.", "In our tests against measurement (in arXiv:1505.05245 and arXiv:2007.11150), r²SCAN put the d states of Zn and Cd 1.6 to 3.2 eV too high.", "Energies are from the Fermi level, and states are counted down to −12 eV, or −17 for Zn 3d. A shell may have gaps between its marks, so its centre is a mean and needn't be a level. Weight in a distant band can pull a mark far out, and the centre too.", "Densities of states are of both spins, and are converged to about 5%, except beside narrow peaks and in dips. Those at the Fermi level are averaged over about 0.1 eV, so beside a steep edge they take in its tail.", "The rest of the states lies in shells that aren't named, such as most elements' outer s, or in no orbital, as between the atoms. Most metals' empty p shells aren't projected on, so their neighbours' counts and shares take in part of that weight.", "The remaining notes are on the crystal's structure and ground state.", "r²SCAN can give a metal moments that are too large, or that the real one lacks, and can choose the wrong order."], "values": {"filled_shells": {"Mn 3d": {"electrons_per_atom": 5.7, "centre_eV": -2.89, "lower_mark_eV": -4.5, "upper_mark_eV": -1.0}, "Ni 3d": {"electrons_per_atom": 9.0, "centre_eV": -1.81, "lower_mark_eV": -3.4, "upper_mark_eV": -0.9}, "Zn 3d": {"electrons_per_atom": 10.0, "centre_eV": -7.39, "lower_mark_eV": -7.8, "upper_mark_eV": -6.7}}, "states_at_the_fermi_level_per_eV_per_atom": 0.28, "mean_states_per_eV_per_atom_in_ranges_from_the_fermi_level": {"−1.5 to 0 eV": 1.44, "−0.3 to 0 eV": 0.35, "0 to 0.3 eV": 0.26, "0 to 1.5 eV": 0.39}, "shares_at_the_fermi_level_percent": {"Ni 3d": 55, "Mn 3d": 6, "Zn 3d": 1, "the rest": 38}, "states_at_the_fermi_level_per_eV_per_atom_of_its_element": {"Mn 3d": 0.21, "Ni 3d": 0.31, "Zn 3d": 0.009}}, "structure": {"cell": {"a": 3.82, "b": 11.463, "c": 6.391}, "sites": [["Mn", "2a", 0, 0, 0], ["Ni", "4l", 0, 0.5, 0.2515], ["Ni", "8n", 0, 0.1674, 0.2515], ["Zn", "2d", 0, 0, 0.5], ["Zn", "4i", 0, 0.3338, 0], ["Zn", "4j", 0, 0.3341, 0.5]], "relaxed_in": "r²SCAN", "starting_structure": "a calculated one from the Alexandria database"}, "ground_state": {"method": "r²SCAN", "program": "our DFT code", "energy_above_hull_meV_per_atom": 14, "magnetic_order": "antiferromagnetic"}, "notes_on_the_results": {"notes": ["Within 1.5 eV of the Fermi level the density of states, per eV and atom and averaged over about 0.1 eV, is highest (2.99) at −1.25 eV. It stays above half of that from −2.58 to −0.88 eV, which reaches beyond those 1.5 eV. Within 1.5 eV of the Fermi level it is lowest (0.25) at +0.10 eV."]}, "run_times": {"this_property": ["Our DFT code, r²SCAN single point with density of states (24 atoms, 300 k-points, 1,944-point k-mesh for the density of states, spin-polarised): 7.3 min on 16 vCPUs (Intel Xeon)."]}}